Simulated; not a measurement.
{"formula": "CuInTe2", "space_group": "I-42d", "property": "dielectric response", "method": {"name": "r²SCAN perturbation theory for the field, and r²SCAN+rVV10 finite displacements for the vibrations, at 0 K", "program": "dft", "known_error": "In our tests against measurements, in r²SCAN, electronic permittivities were typically 5% off (81 crystals)."}, "notes": ["The remaining notes are on the crystal's structure and ground state.", "The ground state's two gaps alone don't show whether spin–orbit coupling has inverted the bands.", "r²SCAN+rVV10 puts Cu's and Ag's filled d levels too high, so such a compound's gap is typically 0.6 to 1.1 eV too narrow, and can close.", "With spin–orbit coupling a gap in r²SCAN+rVV10 is usually too narrow, unless the bands are inverted, so it needn't be nearer the real one than the gap without."], "caution": "Some of these results are doubtful; see the notes after them.", "values": {"static_permittivity": null, "electronic_permittivity": null, "ionic_permittivity": null, "refractive_index": null, "principal_refractive_indices": null, "birefringence": null, "reflectance_below_the_gap": null, "electronic_polarisability_Å3_per_formula_unit": null, "static_permittivity_tensor": null, "electronic_permittivity_tensor": null, "born_charges_e": null, "infrared_active_frequencies_cm-1": null, "permittivity_that_each_adds": null, "other_optical_frequencies_cm-1": null, "highest_polar_longitudinal_frequency_cm-1": null}, "structure": {"cell": {"a": 6.199, "c": 12.415}, "sites": [["Cu", "4a", 0, 0, 0], ["In", "4b", 0, 0, 0.5], ["Te", "8d", 0.2156, 0.25, 0.125]], "relaxed_in": "r²SCAN+rVV10", "starting_structure": "a measured one from the Crystallography Open Database"}, "ground_state": {"method": "r²SCAN+rVV10", "program": "dft", "energy_above_hull_meV_per_atom": 0, "magnetic_order": "none"}, "notes_on_the_results": {"notes": ["The numbers that follow are only as calculated, and are too unsure to count as results. The response to a field didn't converge with the k-points. The DFT code puts the error of ε∞ at 3.", "Electronic permittivity ε∞, with the ions held: 11.91 in the plane of a and b and 11.45 along c, with a mean of 11.76. Well below the gap and above the vibrations, the mean gives a refractive index of 3.429, and the birefringence is 0.068, with the lower index for a field along c.", "Born charges in e, as means over directions: Cu +0.84, In +2.75, Te −1.80 (principal values −2.49, −1.53 and −1.38).", "Static permittivity, with the ions free and the cell held: 13.8 in the plane of a and b and 14.2 along c, with a mean of 14.0. Of the 2.20 that the ions add to the mean permittivity, 0.76 comes from the vibration at 165 cm⁻¹ (kinetic energy 42% Te, 42% Cu and 16% In), 0.72 from that at 163 cm⁻¹ (47% Te, 37% In and 17% Cu) and 0.33 from that at 172 cm⁻¹ (47% Te and 43% In). The lowest vibration that adds 0.1 or more is at 62 cm⁻¹ (42% Te, 31% In and 26% Cu), and adds 0.20. The polar vibrations' mean frequency, weighted by what each adds and taken over inverse squares, is 129 cm⁻¹.", "Optical vibrations at Γ, without the longitudinal shift, in cm⁻¹: 49* (×2), 62*, 64* (×2), 69, 129, 131, 137* (×2), 142, 149, 163*, 165* (×2), 167* (×2), 172* (×2), 175*, 176. Those marked * are infrared-active. The lowest optical vibration's kinetic energy is 49% Te, 34% In and 17% Cu, and the highest one's 56% Te, 34% In and 11% Cu. With the field that a long polar wave brings, the highest frequency in any direction is 181 cm⁻¹, and that vibration's kinetic energy is 51% In and 43% Te.", "Spin–orbit coupling may invert the bands, and these values, which leave it out, could then be far off."]}, "run_times": {"this_property": ["r²SCAN+rVV10 finite-difference Γ-point phonons with their ground state (8 atoms, 144 k-points): 4.0 min on 16 vCPUs (AMD EPYC).", "r²SCAN DFPT permittivity and Born charges with their ground state (8 atoms, 144 k-points, 1,152-point k-mesh for the field's response in a reduced basis): 4.0 min on 16 vCPUs (Intel Xeon).", "r²SCAN DFPT permittivity and Born charges with their ground state (8 atoms, 800 k-points, 1,600-point k-mesh for the field's response in a reduced basis): 13 min on 32 vCPUs (AMD EPYC).", "Together these used 9.2 vCPU-hours."]}}